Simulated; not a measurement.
{"formula": "Sr2Mo2O5N", "space_group": "Pmmm", "property": "orbital make-up of the electronic states", "method": {"name": "r²SCAN+U (U = 2.7 eV on Mo), with Löwdin's projections of the states", "program": "our DFT code", "known_error": "In our tests on eleven compounds of Cr to Ni, VASP's U, which acts on other orbitals than our DFT code's, gave the d states 1 to 9 points more of the valence edge, in one made the lowest empty state another band's, and moved the d states' centre up by up to 0.4 eV and the anion's p down by up to 0.6 in the five where those were compared, while another choice of orbitals often changes a share by 10 to 60% of itself."}, "notes": ["Our DFT code projects the states on free atoms' orbitals, made orthogonal by Löwdin's method, and our own script averages over energy, so counts and shares are approximate.", "A shell's centre is the mean energy of the middle 80% of its filled states, over all its element's atoms, and its marks are the means around their 10% and 90% points. Its count includes its share of the bonds, so a formally empty shell has one too.", "What a shell has below the lowest energy that is counted, as in the 2s bands of N, O and F, is left out, so its count can be short.", "Energies are from the Fermi level, and states are counted down to −12 eV. A shell may have gaps between its marks, so its centre is a mean and needn't be a level. Weight in a distant band can pull a mark far out, and the centre too.", "The U lowers the filled states of the shell that it acts on and raises the empty ones, so these figures depend on its size.", "Densities of states are of both spins, and are converged to about 5%, except beside narrow peaks and in dips. Those at the Fermi level are averaged over about 0.1 eV, so beside a steep edge they take in its tail.", "The rest of the states lies in shells that aren't named, such as most elements' outer s, or in no orbital, as between the atoms. Most metals' empty p shells aren't projected on, so their neighbours' counts and shares take in part of that weight.", "The empty d shell of Sr is projected on for the shares, and not for the counts.", "The d shell of Sr is wide enough to take in part of the neighbours' states, so its weight at the Fermi level can be too high.", "The remaining notes are on the crystal's structure and ground state.", "r²SCAN+U can choose the wrong magnetic order, or give one to a crystal that really has none."], "caution": "The crystal's structure or ground state is in some doubt; see the notes after the results.", "values": {"filled_shells": {"Mo 4d": {"electrons_per_atom": 3.8, "centre_eV": -4.83, "lower_mark_eV": -7.3, "upper_mark_eV": -0.7}, "O 2p": {"electrons_per_atom": 5.0, "centre_eV": -4.84, "lower_mark_eV": -7.0, "upper_mark_eV": -2.6}, "N 2p": {"electrons_per_atom": 4.2, "centre_eV": -3.2, "lower_mark_eV": -5.9, "upper_mark_eV": -1.6}}, "states_at_the_fermi_level_per_eV_per_atom": 0.2, "mean_states_per_eV_per_atom_in_ranges_from_the_fermi_level": {"−1.5 to 0 eV": 0.19, "−0.3 to 0 eV": 0.19, "0 to 0.3 eV": 0.25, "0 to 1.5 eV": 0.18}, "shares_at_the_fermi_level_percent": {"Mo 4d": 57, "O 2p": 31, "N 2p": 6, "Sr 4d": 4, "the rest": 3}, "states_at_the_fermi_level_per_eV_per_atom_of_its_element": {"Sr 4d": 0.037, "Mo 4d": 0.57, "O 2p": 0.12, "N 2p": 0.11}}, "structure": {"cell": {"a": 3.941, "b": 4.059, "c": 7.982}, "sites": [["Sr", "2q", 0, 0, 0.257], ["Mo", "1f", 0.5, 0.5, 0], ["Mo", "1h", 0.5, 0.5, 0.5], ["O", "1b", 0.5, 0, 0], ["O", "1d", 0.5, 0, 0.5], ["O", "1e", 0, 0.5, 0], ["O", "2t", 0.5, 0.5, 0.2482], ["N", "1g", 0, 0.5, 0.5]], "relaxed_in": "r²SCAN+U (U = 2.7 eV on Mo)", "starting_structure": "a calculated one from the Open Quantum Materials Database"}, "ground_state": {"method": "r²SCAN+U", "program": "our DFT code", "energy_above_hull_meV_per_atom": 60, "magnetic_order": "antiferromagnetic"}, "notes_on_the_results": {"notes": ["Within 1.5 eV of the Fermi level the density of states, per eV and atom and averaged over about 0.1 eV, is highest (0.30) at +0.35 eV. Within 1.5 eV of the Fermi level it is lowest (0.095) at +1.10 eV.", "The remaining notes are on the crystal's structure and ground state.", "Another structure of this formula, one from OQMD in space group P4/mmm, lies 52 meV per atom below the crystal.", "The electrons with a U may settle in several states, and this is the lowest that a search found in this cell.", "The crystal comes out as a metal with its U, which suits insulators: a U favours moments, and an order of charges or orbitals that would open a gap can be missed."]}, "run_times": {"this_property": ["Our DFT code, r²SCAN+U single point with density of states, 2 runs (20 atoms, 225 k-points, 1,224-point k-mesh for the density of states, spin-polarised): 88 to 94 s each on 16 vCPUs (Intel Xeon).", "Of these, the runs added for the analysis of the shells (methods run: r²SCAN+U) used 25 vCPU-minutes.", "Of these, the runs added for the analysis of the Fermi level (methods run: r²SCAN+U) used 23 vCPU-minutes.", "A calculation may also rest on runs that weren't added for it."]}}